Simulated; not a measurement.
{"material": "Mg(0001) on TiN(110) (rock salt structure)", "family": "metal films on conducting carbides and nitrides", "design": {"metal": "Mg(0001)", "substrate": "TiN(110)"}, "interface": "Mg(0001) on TiN(110) (rock salt structure)", "metal_structure": "hcp", "model": "A clean film on a clean face, at 0 K. It is strained to a common cell with at least six of its atoms to a layer, and never to a smaller one or a multiple of that, even where the two lattices match, so it usually meets the face at many different sites. The work of adhesion is the work to part them, or twice the metal's surface energy if that is less. The contact angle follows from it by the Young–Dupré equation.", "method": "r²SCAN+rVV10 with PAW at 450 eV, in the DFT code. The learned potential PET-MAD searched for the face's reconstruction and the film's placing, and DFT relaxed the lowest that it found, with the ceramic's lower half held and the film's outer layers rigid. There is no dipole correction. Each material's crystal and surface energy, and an insulator's band edges, were calculated once beforehand, and aren't among this design's timed runs.", "check_against_measurements": {"summary": "The work of adhesion was compared with published wetting, mostly read at second hand (Samsonov 1980, Xiao 1996, Nicholas 1998, Frage 2002, and others). Nearly all is of liquid drops, whose works were divided by 0.78, the median ratio of the liquids' measured tensions to the calculated surface energies. Only six pairs on these crystals were scored, too few for a verdict. Changes between Ag, Cu, Co and Ni on TiN were 0.89 J/m² off, against 1.68 for predicting none. The one change of substrate was 2.7 J/m² off, against a single doubtful angle for Co on ZrN, so the least change is supported only for a change of metal. On TiN and TiC, Ag, Cu, Co and Sn came out 0.5 to 1.2 J/m² too high. Pairs that reacted in the laboratory or were disputed were left out, though some are allowed here, such as Co on TiC. The angle was not scored, and the height is unchecked. Those six are all on the rock salt structure. Two that were found later, Cu on Mo₂C and Ag on Ti₂SnC, were missed by 0.1 and 0.2 J/m². The second was calculated to wet fully, so its value is just twice silver's surface energy. The other structures are unchecked, as are films of Sb, Bi and compounds.", "properties": {"work of adhesion": {"bar": "missed, with an error in a change of 1.30 J/m² where at most 0.45 was allowed, on 4 independent changes where 8 were needed", "least_change_taken_as_resolved": "1.5 J/m²"}}}, "caution": "Some of these results are doubtful; see the notes after them.", "work_of_adhesion_J_per_m2": 1.33, "work_to_part_J_per_m2": 2.23, "work_to_part_before_sides_relax_J_per_m2": 2.94, "work_to_part_by_PET_MAD_J_per_m2": 2.23, "given_back_as_sides_relax_J_per_m2": {"film": 0.6, "ceramic": 0.11}, "contact_angle_degrees": 0, "metal_surface_energy_J_per_m2": 0.66, "ceramic_surface_energy_mean_of_both_faces_J_per_m2": 3.23, "first_layer_above_highest_ceramic_atom_angstrom": 1.91, "first_layer_to_nearest_ceramic_atom": {"Mg–Ti": {"least_angstrom": 2.84, "mean_angstrom": 2.94, "film_atoms": 11, "film_atoms_near_the_least": 11, "near_means_within_angstrom": 0.35}, "Mg–N": {"least_angstrom": 2.13, "mean_angstrom": 2.57, "film_atoms": 11, "film_atoms_near_the_least": 7, "near_means_within_angstrom": 0.35}}, "in_the_top_angstrom_of_a_cell_of_the_bare_face": "1 N and 1 Ti", "area_angstrom2": 101.0, "film_principal_strains": [0.056, -0.0097], "angle_as_laid_between_film_shortest_in_plane_bond_and_face_shortest_repeat_degrees": 13.3, "k_mesh": [3, 2, 1], "structure_relaxed_by_PET_MAD": {"cell_angstrom": [[0.0, 8.45, 0.0], [-11.951, 0.0, 0.0], [0.0, 0.0, 28.272]], "elements": ["Ti", "Ti", "Ti", "Ti", "Ti", "Ti", "Ti", "Ti", "N", "N", "N", "N", "N", "N", "N", "N", "Ti", "Ti", "Ti", "Ti", "Ti", "Ti", "Ti", "Ti", "N", "N", "N", "N", "N", "N", "N", "N", "Ti", "Ti", "Ti", "Ti", "Ti", "Ti", "Ti", "Ti", "N", "N", "N", "N", "N", "N", "N", "N", "Ti", "Ti", "Ti", "Ti", "Ti", "Ti", "Ti", "Ti", "N", "N", "N", "N", "N", "N", "N", "N", "Ti", "Ti", "Ti", "Ti", "Ti", "Ti", "Ti", "Ti", "N", "N", "N", "N", "N", "N", "N", "N", "Ti", "Ti", "Ti", "Ti", "Ti", "Ti", "Ti", "Ti", "N", "N", "N", "N", "N", "N", "N", "N", "Mg", "Mg", "Mg", "Mg", "Mg", "Mg", "Mg", "Mg", "Mg", "Mg", "Mg", "Mg", "Mg", "Mg", "Mg", "Mg", "Mg", "Mg", "Mg", "Mg", "Mg", "Mg", "Mg", "Mg", "Mg", "Mg", "Mg", "Mg", "Mg", "Mg", "Mg", "Mg", "Mg", "Mg", "Mg", "Mg", "Mg", "Mg", "Mg", "Mg", "Mg", "Mg", "Mg", "Mg"], "positions_angstrom": [[-7.469, 2.112, 5.639], [-7.469, 6.337, 5.639], [-4.482, 2.112, 5.639], [-4.482, 6.337, 5.639], [-1.494, 2.112, 5.639], [-1.494, 6.337, 5.639], [-10.457, 2.112, 5.639], [-10.457, 6.337, 5.639], [-7.469, 0.001, 5.5], [-7.469, 4.226, 5.5], [-4.482, 0.001, 5.5], [-4.482, 4.226, 5.5], [-1.494, 0.001, 5.5], [-1.494, 4.226, 5.5], [-10.457, 0.001, 5.5], [-10.457, 4.226, 5.5], [-8.964, 8.45, 6.86], [-8.964, 4.225, 6.86], [-5.976, 8.45, 6.86], [-5.976, 4.225, 6.86], [-2.988, 8.45, 6.86], [-2.988, 4.225, 6.86], [-0.001, 8.45, 6.86], [-0.001, 4.225, 6.86], [-8.963, 2.112, 6.949], [-8.963, 6.338, 6.949], [-5.975, 2.112, 6.949], [-5.975, 6.338, 6.949], [-2.988, 2.112, 6.949], [-2.988, 6.338, 6.949], [-0.0, 2.112, 6.949], [-0.0, 6.338, 6.949], [-7.469, 2.113, 8.447], [-7.469, 6.338, 8.447], [-4.482, 2.113, 8.447], [-4.482, 6.338, 8.447], [-1.494, 2.113, 8.447], [-1.494, 6.338, 8.447], [-10.457, 2.113, 8.447], [-10.457, 6.338, 8.447], [-7.469, 0.0, 8.447], [-7.469, 4.225, 8.447], [-4.482, 0.0, 8.447], [-4.482, 4.225, 8.447], [-1.494, 0.0, 8.447], [-1.494, 4.225, 8.447], [-10.457, 0.0, 8.447], [-10.457, 4.225, 8.447], [-8.961, 0.004, 9.962], [-8.969, 4.226, 9.952], [-5.984, -0.001, 9.971], [-5.971, 4.229, 9.952], [-2.997, -0.003, 9.952], [-2.981, 4.227, 9.965], [0.001, 0.001, 9.95], [-0.004, 4.225, 9.962], [-8.962, 2.115, 9.96], [-8.965, 6.34, 9.953], [-5.976, 2.114, 9.962], [-5.975, 6.339, 9.956], [-2.988, 2.111, 9.961], [-2.988, 6.337, 9.956], [0.001, 2.112, 9.958], [0.003, 6.338, 9.952], [-7.471, 2.119, 11.524], [-7.486, 6.344, 11.5], [-4.487, 2.11, 11.509], [-4.484, 6.339, 11.551], [-1.498, 2.106, 11.514], [-1.484, 6.337, 11.499], [-10.459, 2.115, 11.518], [-10.459, 6.341, 11.501], [-7.473, 8.454, 11.452], [-7.47, 4.227, 11.426], [-4.515, 8.446, 11.446], [-4.448, 4.224, 11.44], [-1.5, 8.446, 11.422], [-1.487, 4.219, 11.449], [-10.44, 8.452, 11.431], [-10.47, 4.224, 11.432], [-8.954, 8.456, 12.838], [-8.974, 4.238, 12.803], [-6.008, 8.439, 12.871], [-5.94, 4.241, 12.793], [-3.028, 8.43, 12.798], [-2.96, 4.23, 12.852], [-11.947, 8.442, 12.792], [-11.956, 4.221, 12.831], [-8.96, 2.15, 12.998], [-8.955, 6.316, 12.983], [-5.988, 2.135, 12.978], [-5.981, 6.322, 12.947], [-2.979, 2.092, 12.975], [-2.983, 6.344, 12.952], [-0.002, 2.077, 12.99], [-0.013, 6.365, 12.977], [-10.443, 10.515, 14.582], [-10.46, 6.395, 14.51], [-7.426, 11.006, 14.58], [-13.479, 10.194, 14.546], [-13.566, 6.662, 14.555], [-12.531, 12.652, 15.612], [-16.434, 10.561, 14.479], [-16.561, 7.801, 15.357], [-16.296, 13.336, 15.314], [-20.097, 8.471, 15.598], [-19.297, 5.978, 14.55], [-11.864, 10.793, 17.678], [-10.737, 7.88, 17.393], [-9.735, 13.235, 17.13], [-15.019, 11.658, 17.53], [-14.156, 8.665, 17.413], [-13.026, 5.799, 17.802], [-18.402, 12.484, 17.468], [-17.489, 9.536, 17.58], [-16.215, 6.322, 17.845], [-8.713, 10.341, 17.676], [-19.389, 6.914, 17.786], [-10.446, 9.777, 20.21], [-9.36, 6.704, 20.21], [-8.273, 12.082, 20.21], [-13.705, 10.546, 20.21], [-12.619, 7.473, 20.21], [-11.532, 12.85, 20.21], [-16.964, 11.314, 20.21], [-15.878, 8.241, 20.21], [-14.792, 13.618, 20.21], [-19.137, 9.009, 20.21], [-18.051, 5.936, 20.21], [-11.894, 11.058, 22.772], [-10.808, 7.985, 22.772], [-9.722, 13.362, 22.772], [-15.154, 11.826, 22.772], [-14.067, 8.753, 22.772], [-12.981, 5.68, 22.772], [-18.413, 12.594, 22.772], [-17.326, 9.521, 22.772], [-16.24, 6.448, 22.772], [-8.635, 10.29, 22.772], [-19.499, 7.217, 22.772]]}, "structure_relaxed_by_DFT": {"cell_angstrom": [[0.0, 8.45, 0.0], [-11.951, 0.0, 0.0], [0.0, 0.0, 28.272]], "elements": ["Ti", "Ti", "Ti", "Ti", "Ti", "Ti", "Ti", "Ti", "N", "N", "N", "N", "N", "N", "N", "N", "Ti", "Ti", "Ti", "Ti", "Ti", "Ti", "Ti", "Ti", "N", "N", "N", "N", "N", "N", "N", "N", "Ti", "Ti", "Ti", "Ti", "Ti", "Ti", "Ti", "Ti", "N", "N", "N", "N", "N", "N", "N", "N", "Ti", "Ti", "Ti", "Ti", "Ti", "Ti", "Ti", "Ti", "N", "N", "N", "N", "N", "N", "N", "N", "Ti", "Ti", "Ti", "Ti", "Ti", "Ti", "Ti", "Ti", "N", "N", "N", "N", "N", "N", "N", "N", "Ti", "Ti", "Ti", "Ti", "Ti", "Ti", "Ti", "Ti", "N", "N", "N", "N", "N", "N", "N", "N", "Mg", "Mg", "Mg", "Mg", "Mg", "Mg", "Mg", "Mg", "Mg", "Mg", "Mg", "Mg", "Mg", "Mg", "Mg", "Mg", "Mg", "Mg", "Mg", "Mg", "Mg", "Mg", "Mg", "Mg", "Mg", "Mg", "Mg", "Mg", "Mg", "Mg", "Mg", "Mg", "Mg", "Mg", "Mg", "Mg", "Mg", "Mg", "Mg", "Mg", "Mg", "Mg", "Mg", "Mg"], "positions_angstrom": [[-7.469, 2.112, 5.639], [-7.469, 6.337, 5.639], [-4.482, 2.112, 5.639], [-4.482, 6.337, 5.639], [-1.494, 2.112, 5.639], [-1.494, 6.337, 5.639], [-10.457, 2.112, 5.639], [-10.457, 6.337, 5.639], [-7.469, 0.001, 5.5], [-7.469, 4.226, 5.5], [-4.482, 0.001, 5.5], [-4.482, 4.226, 5.5], [-1.494, 0.001, 5.5], [-1.494, 4.226, 5.5], [-10.457, 0.001, 5.5], [-10.457, 4.226, 5.5], [-8.964, 8.45, 6.86], [-8.964, 4.225, 6.86], [-5.976, 8.45, 6.86], [-5.976, 4.225, 6.86], [-2.988, 8.45, 6.86], [-2.988, 4.225, 6.86], [-0.001, 8.45, 6.86], [-0.001, 4.225, 6.86], [-8.963, 2.112, 6.949], [-8.963, 6.338, 6.949], [-5.975, 2.112, 6.949], [-5.975, 6.338, 6.949], [-2.988, 2.112, 6.949], [-2.988, 6.338, 6.949], [-0.0, 2.112, 6.949], [-0.0, 6.338, 6.949], [-7.469, 2.113, 8.447], [-7.469, 6.338, 8.447], [-4.482, 2.113, 8.447], [-4.482, 6.338, 8.447], [-1.494, 2.113, 8.447], [-1.494, 6.338, 8.447], [-10.457, 2.113, 8.447], [-10.457, 6.338, 8.447], [-7.469, 0.0, 8.447], [-7.469, 4.225, 8.447], [-4.482, 0.0, 8.447], [-4.482, 4.225, 8.447], [-1.494, 0.0, 8.447], [-1.494, 4.225, 8.447], [-10.457, 0.0, 8.447], [-10.457, 4.225, 8.447], [-8.964, 0.002, 9.984], [-8.964, 4.227, 9.974], [-5.978, -0.002, 9.994], [-5.973, 4.23, 9.98], [-2.988, -0.004, 9.982], [-2.983, 4.227, 9.986], [0.0, -0.002, 9.97], [0.003, 4.226, 9.979], [-8.964, 2.114, 9.952], [-8.966, 6.341, 9.947], [-5.976, 2.115, 9.956], [-5.974, 6.338, 9.952], [-2.987, 2.11, 9.955], [-2.988, 6.338, 9.952], [0.002, 2.112, 9.951], [0.003, 6.338, 9.946], [-7.472, 2.116, 11.49], [-7.471, 6.347, 11.476], [-4.482, 2.11, 11.477], [-4.48, 6.341, 11.532], [-1.491, 2.109, 11.481], [-1.49, 6.334, 11.475], [-10.455, 2.115, 11.492], [-10.457, 6.339, 11.473], [-7.476, 8.456, 11.454], [-7.478, 4.231, 11.437], [-4.505, 8.448, 11.46], [-4.451, 4.228, 11.448], [-1.49, 8.447, 11.434], [-1.484, 4.222, 11.445], [-10.455, 8.453, 11.435], [-10.459, 4.226, 11.431], [-8.958, 8.455, 12.823], [-8.975, 4.244, 12.801], [-6.008, 8.447, 12.859], [-5.946, 4.242, 12.79], [-3.01, 8.435, 12.805], [-2.959, 4.225, 12.839], [-11.947, 8.442, 12.794], [-11.948, 4.224, 12.806], [-8.967, 2.146, 12.986], [-8.959, 6.327, 12.973], [-5.985, 2.134, 12.96], [-5.986, 6.332, 12.931], [-2.977, 2.099, 12.964], [-2.971, 6.335, 12.938], [0.008, 2.086, 12.976], [-0.003, 6.358, 12.969], [-10.426, 10.468, 14.612], [-10.442, 6.409, 14.521], [-7.422, 11.026, 14.573], [-13.477, 10.276, 14.547], [-13.574, 6.611, 14.564], [-12.331, 12.667, 15.643], [-16.439, 10.548, 14.5], [-16.61, 7.774, 15.361], [-16.278, 13.314, 15.334], [-19.961, 8.511, 15.605], [-19.289, 5.983, 14.555], [-11.888, 10.762, 17.691], [-10.737, 7.884, 17.351], [-9.734, 13.256, 17.269], [-15.011, 11.661, 17.524], [-14.19, 8.68, 17.346], [-13.09, 5.818, 17.76], [-18.402, 12.47, 17.457], [-17.473, 9.553, 17.569], [-16.231, 6.317, 17.824], [-8.722, 10.344, 17.664], [-19.38, 6.905, 17.767], [-10.467, 9.767, 20.154], [-9.38, 6.694, 20.154], [-8.294, 12.071, 20.154], [-13.726, 10.535, 20.154], [-12.64, 7.462, 20.154], [-11.553, 12.84, 20.154], [-16.985, 11.303, 20.154], [-15.899, 8.23, 20.154], [-14.812, 13.608, 20.154], [-19.158, 8.998, 20.154], [-18.072, 5.926, 20.154], [-11.915, 11.047, 22.716], [-10.829, 7.974, 22.716], [-9.743, 13.352, 22.716], [-15.175, 11.815, 22.716], [-14.088, 8.742, 22.716], [-13.002, 5.67, 22.716], [-18.434, 12.584, 22.716], [-17.347, 9.511, 22.716], [-16.261, 6.438, 22.716], [-8.656, 10.279, 22.716], [-19.52, 7.206, 22.716]]}, "work_of_adhesion_is_capped": "The calculated work to part is larger than the metal's own work of cohesion, so the work of adhesion is the latter. The work to part is the interface's, and a margin of under about 0.1 J/m² doesn't settle which would break first.", "notes_on_the_results": {"warnings": ["The first layer's atoms have moved sideways against one another by 0.9 Å in rms, so that layer has turned or rearranged under the rest of the film, and the results are for that structure. In PET-MAD this placing takes 2.23 J/m² to part, against a median of 2.22 for all 16."]}, "run_times": ["search of a film's placings with PET-MAD (140 atoms): 172 s on 16 vCPUs (AMD EPYC).", "r²SCAN+rVV10 relaxation of a slab, 6 runs (44 to 140 atoms): 19 to 709 s each on 16 vCPUs (AMD EPYC, Intel Xeon)."]}